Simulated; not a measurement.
{"material": "amorphous C₇₈H₂₂ at 1.854 g/cm³", "nominal_atomic_percent": {"C": 78.0, "H": 22.0}, "how_its_cells_were_made": "Learned potentials (NEPs) cooled 6 melts of about 118 atoms (starting temperature 4000 K) at 140 K/ps, at the stated density. Of several coolings of each, the amorphous one of lowest energy was annealed by the learned potential PET-MAD. The amorphous ones were 4 from NEP89. VASP, in r²SCAN+rVV10 without spin, then relaxed each glass's atoms at 0 K. Springs hindered gas molecules from forming while it was hot. The density is an input. So fast a quench leaves far more dangling bonds than a real film has, and the composition may really crystallise or unmix.", "cell": "Number 4 of 4. One cell's values scatter about the glass's.", "atoms_in_the_cell": {"C": 92, "H": 26}, "structure": {"method": "A learned potential's quench, last relaxed in r²SCAN+rVV10 by our DFT code.", "cubic_cell_side_angstrom": 10.044, "positions_angstrom": {"C": [[2.41, 1.53, 2.02], [3.55, 0.71, 2.35], [2.72, 9.49, 9.27], [4.23, 3.44, 0.03], [8.68, 2.73, 1.96], [0.37, 4.65, 9.6], [8.43, 6.28, 1.86], [5.42, 0.69, 4.36], [0.93, 2.1, 9.25], [1.21, 0.93, 1.51], [0.01, 7.14, 9.23], [9.75, 3.69, 3.98], [1.46, 6.26, 2.85], [0.07, 3.96, 7.47], [9.51, 4.96, 3.49], [6.04, 4.2, 6.6], [7.95, 7.11, 6.7], [3.26, 3.53, 3.29], [5.91, 9.43, 4.4], [6.8, 3.96, 0.94], [6.55, 8.91, 5.58], [9.93, 1.36, 3.76], [7.87, 3.91, 1.85], [2.38, 3.65, 6.63], [0.66, 1.83, 4.87], [0.09, 7.6, 0.49], [4.98, 8.63, 2.13], [7.25, 7.71, 5.58], [0.41, 8.29, 8.44], [0.29, 0.73, 9.17], [2.69, 5.13, 6.82], [3.2, 8.34, 8.33], [8.67, 5.93, 6.61], [0.27, 8.51, 7.16], [0.37, 7.41, 2.94], [3.31, 0.9, 9.13], [2.42, 1.98, 9.36], [6.52, 2.72, 0.25], [7.43, 7.12, 4.29], [5.96, 6.46, 1.25], [0.49, 3.2, 5.06], [4.22, 2.65, 3.79], [3.89, 7.71, 0.34], [2.5, 3.03, 2.19], [3.55, 5.89, 6.09], [4.36, 5.22, 4.97], [4.94, 7.45, 1.26], [0.91, 9.57, 1.71], [2.76, 6.04, 3.43], [0.63, 8.98, 3.05], [6.75, 1.88, 6.27], [9.46, 5.28, 7.59], [5.86, 8.61, 3.21], [9.41, 2.54, 3.16], [5.2, 2.45, 9.8], [7.55, 1.71, 0.13], [3.69, 7.3, 9.05], [4.56, 4.7, 0.52], [0.89, 3.63, 6.37], [0.27, 6.2, 3.87], [1.03, 9.42, 9.3], [0.19, 1.46, 0.46], [9.79, 6.82, 1.66], [5.8, 0.22, 9.2], [5.18, 4.11, 5.52], [1.61, 9.03, 5.17], [4.61, 1.35, 3.21], [3.39, 4.9, 3.79], [0.75, 9.0, 6.1], [0.64, 8.87, 0.59], [2.07, 3.74, 1.03], [8.49, 5.05, 2.48], [3.79, 7.32, 6.12], [5.79, 1.74, 5.24], [7.11, 0.49, 9.55], [4.74, 1.17, 9.33], [8.81, 1.9, 0.83], [7.22, 7.08, 1.75], [2.87, 3.14, 9.98], [9.53, 9.95, 3.56], [5.83, 5.08, 0.87], [6.86, 7.58, 3.17], [1.08, 4.75, 0.8], [3.5, 8.38, 6.94], [5.08, 2.9, 4.87], [3.88, 9.54, 1.72], [0.84, 5.78, 1.63], [6.84, 3.09, 6.93], [9.85, 5.77, 8.86], [0.45, 3.5, 8.77], [1.87, 9.01, 3.9], [3.33, 8.97, 0.54]], "H": [[5.58, 9.26, 8.85], [4.1, 6.4, 8.61], [2.68, 3.1, 7.53], [7.42, 7.99, 1.16], [6.12, 5.11, 7.17], [1.18, 1.21, 5.58], [9.12, 9.57, 4.5], [6.43, 9.46, 6.5], [2.9, 3.22, 5.78], [8.59, 5.37, 5.69], [3.72, 9.36, 6.53], [8.72, 9.91, 2.82], [7.42, 1.08, 6.54], [3.74, 5.39, 0.67], [8.07, 6.27, 4.24], [4.3, 7.65, 5.22], [2.12, 5.61, 7.61], [3.13, 6.92, 3.93], [2.82, 8.76, 3.47], [9.4, 0.66, 8.62], [0.59, 6.31, 4.9], [7.88, 7.62, 7.65], [7.56, 3.19, 7.73], [5.42, 1.63, 2.5], [7.83, 9.73, 9.45], [5.06, 5.96, 4.58]]}}, "density": {"method": "It's an input.", "g_per_cm3": 1.85}, "pressure": {"method": "The static pressure at that density, in r²SCAN+rVV10 by our DFT code.", "known_error": "It was within 1.5 GPa of VASP's in 19 films. It depends on the quench, and isn't a prediction of a deposited film's stress.", "gpa": 0.5}, "thermal_conductivity": {"method": "Calculated by the harmonic theory of Allen and Feldman, in r²SCAN+rVV10 without spin, by our plane-wave PAW DFT code. That relaxed the cell's atoms again at its volume, to 0.003 eV/Å, and found its force constants by perturbation theory, at 500 eV and the k-point (¼, ¼, ¼). They were interpolated to 4×4×4 wavevectors. The long-ranged forces of the Born charges are left out in this cell, where the filled and empty levels at that k-point, which may be a defect's, lie within 0.5 eV, and the levels there are smeared by 0.05 eV. A mode's diffusivity sums its couplings to the others by the heat flux, and we gave that sum's delta function a Gaussian's standard deviation of 2.6 meV, which is four spacings of the lower half of the modes. The modes have Bose–Einstein statistics, and the structure is frozen at every temperature. Anharmonicity, the long free paths of sound waves, any electrons' heat and a film's interfaces are left out.", "known_error": "It failed its check, and can read far too low. For 17 films of silicon nitride, silicon and carbon at room temperature, it gave a median 0.7 of the measured value, and 0.4 to 1.0 for eight in ten. It told them apart no better than one constant does. Hydrogenated silicon came out at a third of the measured value, and a bulk diamond-like carbon at under a tenth. Three carbon films read 0.8 to 1.5 at room temperature, and 0.4 to 0.9 at 100 K.", "at_300_k_w_per_m_k": 1.11, "along_x_y_and_z_at_300_k_w_per_m_k": [0.954, 1.45, 0.915], "by_temperature_w_per_m_k": {"100 K": 0.359, "150 K": 0.58, "200 K": 0.783, "250 K": 0.959, "300 K": 1.11, "400 K": 1.33, "500 K": 1.48, "600 K": 1.58}}, "notes_on_the_results": {"remarks": ["2 of the 6 melts ended with crystallites or stacked layers, and are left out."]}, "run_times": ["r²SCAN+rVV10 relaxation, perturbation theory and Allen–Feldman sums in our DFT code (118 atoms): 490 s on 16 vCPUs (AMD EPYC)."]}